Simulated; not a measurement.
{"property": "capture of carriers at a defect's level", "host": "cubic BN", "formula": "BN", "space_group": "F-43m", "defect": "Fe on a site of B", "symbol": "Fe_B", "level": "(+1/0)", "method": "Every value is calculated by DFT, and not measured, in our plane-wave PAW DFT code. Each is under its method's name: the screened hybrid HSE06; DD-r²SCAN, which is r²SCAN with a share of 1/ε∞ = 0.224 of unscreened exact exchange; the middle-range hybrid HISS; or plain r²SCAN, whose gap is too narrow. The cell has 216 sites, on r²SCAN's lattice, with one mean-value k-point and smooth cutoffs centred on 480 eV (HSE06 and HISS) and 510 eV (DD-r²SCAN and r²SCAN). Each charge's start came from a search of many sites, shapes and spins in r²SCAN and HSE06. HSE06 relaxed those starts. To find two states that a downhill path joins, one charge's structure is then given the other charge and relaxed. Each method relaxed both states at those spins, and followed each along the line through the minima, with closed shells kept unpolarised. Lower electronic states were searched for at both minima's structures, and not at the other points. The points take a looser SCF tolerance than the default, which moved a test's energy by under 0.2 meV. Where the carrier leaves its orbital on the defect, the difference of the two curves is extended as a straight line. Levels have Kumagai and Oba's correction (Phys. Rev. B 89, 195205), and count from that method's own band edges. The ions beyond the cell are added, as a second vibration that a point charge displaces, to the relaxation energies, Huang–Rhys factors, light, barriers and cross-sections. Cross-sections follow Alkauskas, Yan and Van de Walle (Phys. Rev. B 90, 075202), on each method's anharmonic curves. All take HSE06's electron–phonon coupling with the bands within 26 meV of the edge, uncorrected for the cell's charge, and a point charge's Sommerfeld factor at HSE06's harmonic mean mass. That analysis is by our own code. There is no spin–orbit coupling, dispersion term, vibrational entropy or narrowing of the gap by vibrations.", "lab_check": {"result": "This kind missed most of the marks that were set before it was compared with measurements. Only its levels passed. The figures are HSE06's, mostly for Si, Ge and GaN, and no gate oxide or silicon nitride was checked.", "levels": "Passed in HSE06 and DD-r²SCAN, and missed in the other two. 55 of 57 were found, and missed by 0.13 eV on average (10% of the gap), and by up to 0.67. DD-r²SCAN's missed by 0.13, HISS's by 0.18 and r²SCAN's by 0.28. Differences within a host missed by 0.14 eV, which is 90% of their mean size, though those over 0.2 eV had the right sign in 93% of pairs. The only three in oxides (Ga₂O₃ and ZnO) were all about 0.4 eV too shallow (34 to 71% of their depth). HSE06's gaps of GaN and AlN are 8% too narrow, and the other hybrids' 5 to 16% too wide. Oxides' gaps may be further off.", "relaxation_energies": "Missed. 20 were too large by 0.17 eV on average (53% of the measured mean), as an offset and not a factor, and the other hybrids' were larger still. In GaN about 0.07 eV of that comes from how the measured ones are defined. Changes within a host were good to 28%, and those over 0.1 eV had the right sign in 96% of pairs. Ten phonon energies were 37% too low, largely as they leave out the ions beyond the cell.", "light": "Missed. All 16 energies were too low, by 0.45 eV on average (17%; DD-r²SCAN's missed by 12% and HISS's by 11%) and by up to 1.3 in ZnO, though changes over 0.2 eV within a host all had the right sign. Ten widths in GaN were within 11% on average, but their order was unreliable.", "cross_sections": "Missed badly. 30 of 44 got a value. The 16 that release under three times their relaxation energy were off by a median factor of 10, and by up to 10⁵. The other 14 were off by a median factor of about 6,000, and by up to 10¹⁰ or more, nearly all too low, as were all 7 at attractive centres.", "barriers": "Missed. The cross-sections' own had a value for only 11, which missed by 0.02 eV on average, or as much as their size. Of the 16 classical barriers on the curves, 8 were under 0.1 eV, and the rest were 0.12 to 2.3 eV. So a high barrier or a small cross-section here doesn't show that the real capture is slow."}, "known_error": "A random sample, of 69 levels of 25 defects, was repeated in HSE06 in a cell about twice as large, at one k-point. In gaps over 2 eV the levels moved by 0.3% of the gap on average, the relaxation energies by 1.5% of their mean and the barriers by 5% of theirs. In narrower gaps those were 1.3%, 7% and 27%, the last mostly in a few cases. Cross-sections typically moved under twofold, but at worst by over 10⁵ (in Ge). By the later, fuller set of those repeats, about one in nine distances between the minima, and one in seven Huang–Rhys factors, moved by 10% or more. Searching 26 crossings in all coordinates changed their barriers by about 20% of their mean, and lowered 5 by over 0.1 eV. In a small cell, VASP's HSE06 repeated 172 sums of the two relaxation energies to 0.3% of their mean in the wider gaps, and to 0.5% in the narrower. In one more it ended in another electronic state, and was 55% higher. A barrier that rests on an extended curve is rough. Searching 47 defects again, with three times the random moves, found a state that was over 0.1 eV lower at 5 of their 154 stable charges (3%), all in oxides.", "definitions": "Q is the mass-weighted distance along the straight line from the higher charge's minimum (x = 0) to the lower's (x = 1). A charge's relaxation energy is its energy at the other's structure above its own minimum. Its phonon energy is from the cell's curvature along Q about that minimum, and its Huang–Rhys factor counts the phonons in its relaxation. A barrier on the curves is the least classical energy at which the two states meet, with the carrier at its band's edge. Tunnelling or a crossing off the line can make a real activation energy far lower, and a repulsive centre's field adds to it. Marcus's is (released − λ)²/4λ, for the mean relaxation energy λ, where the two are within twofold. A capture is inverted if it releases more than the final charge's relaxation energy. Light's energies are vertical ones, between the level and that band's edge. They're given where they lie in the gap and both charges keep the carrier on the defect, and don't show that it glows. A width is at half height, for a Gaussian. It takes one vibration along the line for all those in the cell, and so is narrower than they would give wherever soft and stiff ones both take part. A cross-section is for direct capture by many phonons alone, into one final structure, and is the coefficient over √(3kT/m), with the density-of-states mass. It leaves out capture through excited or hydrogen-like states, other vibrations, Auger capture and light, so a real one can be far larger. The carrier is taken to be in its band, though many oxides trap holes by themselves. A host's atom between the sites, with an empty site beside it, has sometimes just swung aside by about 1 Å, with its bonds whole. A small v is a vacancy.", "notes_with_values_in_HSE06_unless_they_name_another_method": ["Some of these results are doubtful; see the notes after them."], "band_gap_eV": {"HSE06": 5.79, "DD-r²SCAN": 6.68, "HISS": 6.65, "r²SCAN": 5.0}, "level_above_valence_band_eV": {"HSE06": 1.99, "DD-r²SCAN": 2.18, "HISS": 2.1, "r²SCAN": 1.77}, "distance_between_the_minima_u½Å": {"HSE06": 0.89, "DD-r²SCAN": 0.72, "HISS": 0.88, "r²SCAN": 0.82}, "longest_move_of_an_atom_Å": {"HSE06": 0.1, "DD-r²SCAN": 0.11, "HISS": 0.1, "r²SCAN": 0.09}, "part_of_each_relaxation_energy_from_ions_beyond_the_cell_eV": 0.15, "states": [{"charge": 1, "net_spin_μB": 0, "structure_in_HSE06": "One Fe lies on a 4-fold site of B, with 4 N at 1.73 Å.", "relaxation_energy_eV": {"HSE06": 0.59, "DD-r²SCAN": 0.59, "HISS": 0.64, "r²SCAN": 0.52}, "phonon_energy_meV": {"HSE06": 68, "DD-r²SCAN": 84, "HISS": 72, "r²SCAN": 67}, "Huang_Rhys_factor": {"HSE06": 7.4, "DD-r²SCAN": 6.2, "HISS": 7.6, "r²SCAN": 6.4}}, {"charge": 0, "net_spin_μB": 1, "structure_in_HSE06": "One Fe lies on a 4-fold site of B, with 4 N at 1.77 Å.", "relaxation_energy_eV": {"HSE06": 0.6, "DD-r²SCAN": 0.63, "HISS": 0.66, "r²SCAN": 0.53}, "phonon_energy_meV": {"HSE06": 70, "DD-r²SCAN": 87, "HISS": 75, "r²SCAN": 70}, "Huang_Rhys_factor": {"HSE06": 7.3, "DD-r²SCAN": 6.5, "HISS": 7.7, "r²SCAN": 6.4}}], "electron_capture": {"reaction": "Fe_B(+1) + e⁻ → Fe_B(0)", "centre": "attractive", "energy_released_eV": {"HSE06": 3.8, "DD-r²SCAN": 4.5, "HISS": 4.55, "r²SCAN": 3.22}, "barrier_rests_on_an_extended_curve_in": "HSE06, DD-r²SCAN, HISS and r²SCAN", "barrier_on_the_curves_eV": {"HSE06": "over 2.5", "DD-r²SCAN": "over 2.5", "HISS": "over 2.5", "r²SCAN": "over 2.5"}, "Marcus's_barrier_eV": {"HSE06": "over 2.5", "DD-r²SCAN": "over 2.5", "HISS": "over 2.5", "r²SCAN": "over 2.5"}, "emitted_light_eV": {"HSE06": 3.21, "DD-r²SCAN": 3.87, "HISS": 3.9, "r²SCAN": 2.69}, "its_width_at_0_K_eV": {"HSE06": 0.52, "DD-r²SCAN": 0.62, "HISS": 0.56, "r²SCAN": 0.51}, "absorbed_light_that_frees_the_carrier_eV": {"HSE06": 4.39, "DD-r²SCAN": 5.09, "HISS": 5.19, "r²SCAN": 3.75}, "doubts_on_the_cross_section": "In HSE06 the capture releases over three times its relaxation energy, where one vibration gives far too little, and other routes usually take over. An attractive centre often captures much faster through its hydrogen-like states.", "direct_multiphonon_cross_section_at_300_K_cm²": {"HSE06": "under 1e-24", "DD-r²SCAN": "under 1e-24", "HISS": "under 1e-24", "r²SCAN": "under 1e-24"}, "in_HSE06": {"coupling_eV_per_u½Å": 0.059, "coupling_taken_at": "Fe_B(0)", "Sommerfeld_factor_at_300_K": 14.0}}, "hole_capture": {"reaction": "Fe_B(0) + h⁺ → Fe_B(+1)", "centre": "neutral", "energy_released_eV": {"HSE06": 1.99, "DD-r²SCAN": 2.18, "HISS": 2.1, "r²SCAN": 1.77}, "Marcus's_barrier_eV": {"HSE06": 0.82, "DD-r²SCAN": 1.0, "HISS": 0.82, "r²SCAN": 0.74}, "emitted_light_eV": {"HSE06": 1.4, "DD-r²SCAN": 1.59, "HISS": 1.46, "r²SCAN": 1.25}, "its_width_at_0_K_eV": {"HSE06": 0.54, "DD-r²SCAN": 0.57, "HISS": 0.57, "r²SCAN": 0.52}, "absorbed_light_that_frees_the_carrier_eV": {"HSE06": 2.58, "DD-r²SCAN": 2.81, "HISS": 2.76, "r²SCAN": 2.3}, "doubts_on_the_cross_section": "In HSE06 the capture releases over three times its relaxation energy, where one vibration gives far too little, and other routes usually take over. The coupling is that of one of several orbitals of nearly the same energy, so the carrier's own may differ.", "direct_multiphonon_cross_section_at_300_K_cm²": {"HSE06": 4.8e-20, "DD-r²SCAN": 7.4e-21, "HISS": 3.8e-20, "r²SCAN": 1.5e-19}, "its_range_among_the_hybrids_in_decades": 0.8, "in_HSE06": {"coupling_eV_per_u½Å": 0.024, "coupling_taken_at": "Fe_B(+1)", "Sommerfeld_factor_at_300_K": 1.0, "coefficient_at_300_K_cm³_per_s": 5.6e-13, "cross_section_cm²": {"150 K": 4.9e-20, "450 K": 7.2e-20}, "its_activation_energy_near_300_K_eV": 0.01}}, "agreement_between_methods": {"the_level_lies": {"in the gap's lower half": "HSE06, DD-r²SCAN, HISS and r²SCAN"}, "the_lower_barrier_on_the_curves_is": {"the hole's": "HSE06, DD-r²SCAN, HISS and r²SCAN"}, "the_electron's_capture_is": {"inverted": "HSE06, DD-r²SCAN, HISS and r²SCAN"}, "the_hole's_capture_is": {"inverted": "HSE06, DD-r²SCAN, HISS and r²SCAN"}, "range_of_λ_among_the_hybrids_as_percent_of_its_mean": 9}, "atoms_in_HSE06": {"orbital_that_takes_the_carrier": "By Löwdin's projections at x = 0.5 and one k-point, which can make like atoms differ, it has 57% on Fe1 (mostly d), 16% on N4 (mostly p) and 12% on N3 (mostly p), and 1% on the half of the atoms that is furthest from the defect.", "bonds_and_near_distances_that_change_most_Å_from_+1_to_0": ["N4–B2 1.560 → 1.501", "B1–N3 1.561 → 1.502", "N2–Fe1 1.731 → 1.774", "N1–Fe1 1.731 → 1.774", "N4–Fe1 1.732 → 1.773", "N3–Fe1 1.731 → 1.768"], "columns": "atom | place at x = 0, in Å from the defect's middle | move to x = 1, in Å | moments at x = 0 and 1, in μB | Bader charges likewise", "nearest_atoms": ["N1 | 1.00 -1.00 -1.00 | 0.00 0.01 0.00 | 0.00 0.01 | -1.88 -1.99", "N2 | 1.00 1.00 1.00 | 0.00 0.00 -0.01 | 0.00 0.01 | -1.88 -1.99", "N3 | -1.00 1.00 -1.00 | 0.00 0.06 -0.06 | 0.00 0.04 | -1.88 -2.06", "N4 | -1.00 -1.00 1.00 | -0.02 -0.07 0.07 | 0.00 0.05 | -1.88 -2.08", "B1 | 0.00 1.84 -1.84 | -0.01 0.01 -0.01 | 0.00 0.01 | 2.24 2.25", "B2 | 0.00 -1.85 1.85 | -0.01 -0.01 0.01 | 0.00 0.01 | 2.24 2.25"]}, "curves_in_HSE06": {"columns": "x | Q in u½Å | the cell's energy in eV above its own minimum, of Fe_B(+1) | of Fe_B(0). Brackets mark a point that the curve leaves out, as one charge's electrons are changing their state there or before it, and a dash one that wasn't obtained.", "points": ["-2.47 | -2.20 | 2.598 | –", "-1.81 | -1.61 | 1.398 | –", "-1.18 | -1.05 | 0.598 | –", "-0.57 | -0.50 | 0.139 | (0.866)", "0.00 | 0.00 | 0.000 | 0.446", "0.25 | 0.22 | 0.027 | 0.255", "0.50 | 0.44 | 0.108 | 0.114", "0.75 | 0.67 | 0.244 | 0.029", "1.00 | 0.89 | 0.435 | 0.000", "1.55 | 1.38 | 1.053 | 0.142", "2.14 | 1.90 | 1.995 | 0.603", "2.73 | 2.42 | 3.255 | 1.402", "3.35 | 2.97 | 4.902 | 2.602"]}, "host_crystal": {"primitive_cell_Å": ["1.8049 -1.8049 0.0000", "-1.8049 0.0000 -1.8049", "1.8049 1.8049 0.0000"], "supercell_matrix": [[-3, 0, 3], [-3, 0, -3], [-3, -6, -3]], "nearest_image_Å": 10.8, "means_over_directions_in_r²SCAN": {"optical_permittivity": 4.46, "static_permittivity": 6.93, "mean_longitudinal_optical_phonon_meV": 161}, "masses_of_one_band_and_valley_in_HSE06": {"electron": {"density_of_states": 0.41, "harmonic_mean": 0.37}, "hole": {"density_of_states": 1.0, "harmonic_mean": 0.49}}}, "notes_on_the_results": {"notes_with_values_in_HSE06_unless_they_name_another_method": ["This Fe_B(0) lies 0.53 eV above the lowest that was found at that charge, which has a net spin of 5 μB against this one's 1. The level between the two charges' lowest states is at 1.45 eV from the valence band's edge.", "At its own structure Fe_B(0) has a lower electronic state than the one whose values are given: by 0.29 eV in HSE06 (net spin 5 μB), 0.64 eV in DD-r²SCAN (net spin 5 μB) and 0.34 eV in HISS (net spin 5 μB).", "At the other charge's structure Fe_B(0) has a lower electronic state than the one whose values are given: by 0.22 eV in HSE06 (net spin 5 μB), 0.49 eV in DD-r²SCAN (net spin 5 μB) and 0.23 eV in HISS (net spin 5 μB).", "One carrier changes the net spin by only 1 μB, so no single capture joins the two charges' lowest states."]}, "run_times": ["HSE06 relaxation and search for lower electronic states in our DFT code, 4 runs (216 atoms): 25 to 68 s each on one H100.", "HSE06 in our DFT code: both charges' relaxations, the points of both curves, and the searches for lower electronic states (216 atoms): 267 s on one H100.", "HSE06 relaxation of the perfect supercell, and band edges in the primitive cell, in our DFT code (216 atoms): 10 s on one H100.", "HSE06 electron–phonon couplings with the band edges in our DFT code (216 atoms): 104 s on one H100.", "DD-r²SCAN in our DFT code: both charges' relaxations, the points of both curves, and the searches for lower electronic states (216 atoms): 434 s on one H100.", "DD-r²SCAN relaxation of the perfect supercell, and band edges in the primitive cell, in our DFT code (216 atoms): 12 s on one H100.", "HISS in our DFT code: both charges' relaxations, the points of both curves, and the searches for lower electronic states (216 atoms): 344 s on one H100.", "HISS relaxation of the perfect supercell, and band edges in the primitive cell, in our DFT code (216 atoms): 22 s on one H100.", "r²SCAN in our DFT code: both charges' relaxations, the points of both curves, and the searches for lower electronic states (216 atoms): 740 s on 32 vCPUs (Intel Xeon 6975P-C).", "r²SCAN relaxation of the perfect supercell, and band edges in the primitive cell, in our DFT code (216 atoms): 12 s on 32 vCPUs (AMD EPYC 9755)."]}